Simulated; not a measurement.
{"formula": "Mg2SnO4", "space_group": "Imma", "property": "lattice thermal conductivity", "of": {"temperature_K": 300}, "method": {"name": "the phonons' Boltzmann equation with three-phonon, four-phonon and isotope scattering, and wave-like tunnelling between branches, on forces from r²SCAN", "program": "The DFT code, phono3py 4.13 and FourPhonon 1.3, with our own scripts for the force constants", "known_error": "In our test of r²SCAN near 300 K on 44 crystals that are bonded in three dimensions, it lay typically 13% above single crystals' measured values and 50% above polycrystals', and one in ten was off by a factor of 2."}, "notes": ["The crystal is taken as perfectly ordered, and any mixing of its elements on one kind of site, as in a solid solution, would usually lower the conductivity, and greatly if their masses differ widely.", "The conductivity is a mean over directions, for the perfect lattice as it is at 0 K, whether or not that survives to this temperature.", "The force constants were fitted to the forces in 100 randomly displaced supercells, with Born charges found by perturbation theory with r²SCAN.", "The strongest bonds set the cubic forces' share, which says little of a loosely held atom.", "The carriers' medians are weighted by the heat that each mode carries, and that of the free path needn't be the product of the other two. These medians follow whichever modes still carry the heat, so more scattering can raise them.", "Branches are counted from the lowest at each wavevector.", "The phonons' mesh has 630 wavevectors, and a listed mode's share of the heat is that of all its equivalent wavevectors together. The modes nearest Γ also stand for the longer waves that the mesh misses, so their shares, and those of the lowest frequencies, depend on the mesh.", "Tunnelling between branches is in the conductivity, and is left out of the shares of the heat and of the medians.", "The grains' walls are taken to scatter every phonon. The values by axis within one grain have the bulk crystal's tunnelling.", "An element's sites are numbered in the order in which the structure lists them.", "Wavevectors q are in the reciprocal axes of the conventional cell.", "The values leave out spin–orbit coupling.", "The remaining notes are on the crystal's structure and ground state.", "The gap in r²SCAN is typically 20 to 30% too narrow, by our tests."], "caution": "The crystal's structure or ground state is in some doubt; see the notes after the results.", "structure": {"cell": {"a": 6.046, "b": 6.216, "c": 8.596}, "sites": [["Mg", "4c", 0.25, 0.25, 0.25], ["Mg", "4e", 0, 0.25, 0.6371], ["Sn", "4a", 0, 0, 0], ["O", "8h", 0, 0.0181, 0.2357], ["O", "8i", 0.2334, 0.25, 0.0037]], "relaxed_in": "r²SCAN", "starting_structure": "a calculated one from the Materials Project"}, "values": {"conductivity_W_per_m_K": 24, "conductivity_by_axis_W_per_m_K": {"a": 22, "b": 29, "c": 21}, "isotopically_pure_conductivity_W_per_m_K": 25, "conductivity_in_100_nm_grains_W_per_m_K": 11, "conductivity_by_axis_within_one_100_nm_grain_W_per_m_K": {"a": 9.5, "b": 14, "c": 9.3}, "frequency_below_which_heat_is_carried_in_100_nm_grains_cm-1": {"50%": 112, "90%": 317}, "percent_of_heat_by_the_lowest_three_branches_in_100_nm_grains": 60, "lattice_thermal_diffusivity_mm2_per_s": 9.0, "isochoric_heat_capacity_MJ_per_m3_K": 2.66, "heat_carriers": {"median_free_path_nm": 140, "median_speed_km_per_s": 4.0, "median_lifetime_ps": 30, "percent_of_heat_capacity_that_carries_half_the_heat": 0.7}, "frequency_below_which_heat_is_carried_cm-1": {"50%": 75, "90%": 215}, "percent_of_heat_by_frequency_cm-1": {"0 to 50": 25, "50 to 100": 41, "100 to 150": 17, "150 to 200": 6, "200 to 250": 4, "250 to 300": 2, "300 to 350": 2, "over 350": 3}, "percent_of_heat_by_branch": {"1": 23, "2": 34, "3": 22, "4": 3, "5": 3, "6": 3, "7 to 42": 11}, "modes_that_carry_the_most_heat": [{"branch": 3, "at": "q = (0, 1/7, 0)", "equivalent_wavevectors": 2, "frequency_cm-1": 61, "speed_km_per_s": 7.8, "lifetime_ps": 88, "percent_of_heat": 3.7}, {"branch": 2, "at": "q = (1/9, 1/7, 1/5)", "equivalent_wavevectors": 8, "frequency_cm-1": 56, "speed_km_per_s": 4.4, "lifetime_ps": 93, "percent_of_heat": 3.5}, {"branch": 2, "at": "q = (1/9, 0, 0)", "equivalent_wavevectors": 2, "frequency_cm-1": 26, "speed_km_per_s": 4.3, "lifetime_ps": 350, "percent_of_heat": 3.2}, {"branch": 3, "at": "q = (1/9, 0, 0)", "equivalent_wavevectors": 2, "frequency_cm-1": 42, "speed_km_per_s": 6.8, "lifetime_ps": 120, "percent_of_heat": 2.8}, {"branch": 1, "at": "q = (1/9, 1/7, 0)", "equivalent_wavevectors": 4, "frequency_cm-1": 43, "speed_km_per_s": 4.4, "lifetime_ps": 120, "percent_of_heat": 2.7}, {"branch": 1, "at": "q = (0, 0, 1/5)", "equivalent_wavevectors": 2, "frequency_cm-1": 33, "speed_km_per_s": 4.2, "lifetime_ps": 190, "percent_of_heat": 2.3}, {"branch": 3, "at": "q = (1/9, 0, 1/5)", "equivalent_wavevectors": 4, "frequency_cm-1": 70, "speed_km_per_s": 6.8, "lifetime_ps": 44, "percent_of_heat": 2.2}, {"branch": 2, "at": "q = (0, 1/7, 0)", "equivalent_wavevectors": 2, "frequency_cm-1": 36, "speed_km_per_s": 4.6, "lifetime_ps": 140, "percent_of_heat": 2.2}], "heat_capacity_weighted_anharmonic_linewidth_percent_of_frequency": 0.85, "cubic_forces_at_classical_thermal_displacements_percent_of_harmonic": 15, "four_phonon_percent_of_heat_carrying_phonons_scattering": 3, "tunnelling_percent_of_conductivity": 2}, "ground_state": {"method": "r²SCAN", "program": "dft", "energy_above_hull_meV_per_atom": 10, "magnetic_order": "none"}, "notes_on_the_results": {"notes": ["The conductivity would be 3% higher without four-phonon scattering, and unchanged in the relaxation-time approximation.", "Our own correction for the longest sound waves, which phono3py's mesh samples poorly, gives 15% of the conductivity.", "Tunnelling isn't calculated again for the mean values without four-phonon scattering, with one isotope of each element and in grains, but is held at 0.37 W/(m K).", "By the fitted force constants, the lowest optical mode at Γ is 123 cm⁻¹, moving the atoms mostly along a, with 85% of its kinetic energy on Sn; and the lowest mode of the waves that double the cell, at q = (1/2, 0, 1/2), is 85 cm⁻¹, with 66% of its kinetic energy on Sn, 22% on O (11% on O1 and 11% on O2) and 12% on Mg.", "A separate calculation of its harmonic spectrum, by frozen waves, found no imaginary mode at its own wavevectors.", "The remaining notes are on the crystal's structure and ground state.", "The crystal lies 10 meV per atom above another structure of this formula, one from Alexandria in space group P4_122."]}, "run_times": {"this_property": ["Drawing of randomly displaced supercells: 2 s on 4 vCPUs (AMD EPYC).", "r²SCAN single point, 78 runs: from 12 s (42 atoms, 4 k-points) to 36 s (70 atoms, 4 k-points) on 4 vCPUs (AMD EPYC), summing to 28 min.", "r²SCAN single point, 26 runs: from 8 s (56 atoms, 2×2×2 k-mesh) to 16 s (70 atoms, 12 k-points) on 16 vCPUs (AMD EPYC), summing to 4.9 min.", "r²SCAN DFPT permittivity and Born charges with their ground state (14 atoms, 4×4×4 k-mesh, further k-points of its own for the field's response): 10 s on 16 vCPUs (AMD EPYC).", "phono3py and FourPhonon, phonon Boltzmann transport with three-phonon scattering and randomly sampled four-phonon processes, after a fit of force constants to given forces (14 atoms, 630 three-phonon q-points): 3.8 min on 16 vCPUs (AMD EPYC).", "Together these used 4.3 vCPU-hours."]}}